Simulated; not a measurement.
{"formula": "Ba2ScMoO6", "space_group": "P4_2/mnm", "property": "Bader charges", "method": {"name": "r²SCAN+U (U = 2.7 eV on Mo), with Bader's analysis of the density", "program": "our DFT code", "known_error": "In our tests on over 100 crystals, our DFT code's and VASP's mean charges of an element differed by 0.01 e in the median, and by about 0.3 e at most, in perchlorates, where our DFT code's match a calculation with all the electrons."}, "notes": ["A Bader charge is not an oxidation state: in a salt it's usually smaller, and in an alloy it also counts how the atoms share the space.", "Our own script averages the atoms' charges, and gives any maximum of the density on a bond between two like atoms of a non-metal or metalloid to those atoms.", "The remaining notes are on the crystal's structure and ground state.", "The gap in r²SCAN+U may be too narrow, but a U on Mo or W can also open a gap in a crystal that is really a metal.", "r²SCAN+U can choose the wrong magnetic order, or give one to a crystal that really has none.", "A U can give moments to a compound with one d electron that really has none, as it does the metal SrVO₃, and VO₂, whose ions really pair."], "values": {"mean_charges_e": {"Ba": 1.58, "Sc": 2.09, "Mo": 2.64, "O": -1.31}, "mean_basin_volumes_Å3": {"Ba": 21.5, "Sc": 8.3, "Mo": 9.2, "O": 12.9}}, "structure": {"cell": {"a": 5.781, "c": 8.243}, "sites": [["Ba", "4d", 0, 0.5, 0.25], ["Sc", "2a", 0, 0, 0], ["Mo", "2b", 0, 0, 0.5], ["O", "4e", 0, 0, 0.2551], ["O", "4f", 0.254, 0.254, 0], ["O", "4g", 0.2651, 0.7349, 0]], "relaxed_in": "r²SCAN+U (U = 2.7 eV on Mo)", "starting_structure": "a guess, made by putting other elements into a known structure and scaling its cell"}, "ground_state": {"method": "r²SCAN+U", "program": "our DFT code", "energy_above_hull_meV_per_atom": 0, "magnetic_order": "ferromagnetic"}, "notes_on_the_results": {"notes": ["The remaining notes are on the crystal's structure and ground state.", "The crystal's structure is within 0.1 Å of space group Fm-3m.", "The crystal's relaxation began in space group P2_1/c with 20 atoms in the primitive cell, and ended within 0.03 Å of the higher symmetry of space group P4_2/mnm."]}, "run_times": {"this_property": ["Our DFT code, r²SCAN+U single point with Bader charges (20 atoms, 192 k-points, spin-polarised): 39 s on 16 vCPUs (AMD EPYC)."]}}